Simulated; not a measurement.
{"formula": "Pd2PtZn", "space_group": "P4/mmm", "property": "plasma frequency and Fermi velocity", "method": {"name": "r²SCAN", "program": "The DFT code and BoltzTraP2 26.3.1", "known_error": "In our tests on 28 metals, its plasma frequencies missed the measured ones by 13% in the median and were mostly too high, most of all in the magnets Fe and FeSn, at 1.7 and 2.6 times the measured."}, "notes": ["BoltzTraP2 interpolated the bands from 765 irreducible k-points. The sums over the Fermi surface are at 300 K, without spin–orbit coupling. The plasma frequency is Drude's, unscreened. All electrons are taken to have one mean free path λ, which isn't calculated. Correlations that make electrons heavier are left out."], "structure": {"cell": {"a": 3.879, "c": 3.881}, "sites": [["Pd", "2e", 0, 0.5, 0.5], ["Pt", "1a", 0, 0, 0], ["Zn", "1c", 0.5, 0.5, 0]], "relaxed_in": "r²SCAN", "starting_structure": "a calculated one from the Alexandria database"}, "values": {"plasma_frequency_eV": 6.0, "rms_fermi_velocity_1e5_m_per_s": 4.36, "resistivity_times_mean_free_path_1e-16_ohm_m2": 6.89, "lowest_plasma_frequency_eV": 5.85, "highest_plasma_frequency_eV": 6.29, "resistivity_times_mean_free_path_along_best_axis_1e-16_ohm_m2": 6.35, "resistivity_times_mean_free_path_along_worst_axis_1e-16_ohm_m2": 7.2}, "ground_state": {"method": "r²SCAN", "program": "dft", "energy_above_hull_meV_per_atom": 44, "magnetic_order": "none"}, "notes_on_the_results": {"notes": ["The plasma frequency is 5.85 eV in the ab plane and 6.29 along c, with a root mean square of 6.00. On their own k-mesh, these sums have 1.06 states per eV and atom at the Fermi level.", "The resistivity times λ is 7.20 × 10⁻¹⁶ Ω m² in the ab plane and 6.35 along c, with a harmonic mean of 6.89."]}, "run_times": {"this_property": ["r²SCAN single point with band energies, 5 runs (4 atoms, 686 k-points): from 13 s (bands at 128 k-points) to 17 s (bands at 320 k-points) on 4 vCPUs, summing to 75 s.", "BoltzTraP2, band interpolation and Boltzmann transport, 3 runs (4 atoms, 6 bands): from 13 s (128 irreducible k-points) to 15 s (320 irreducible k-points) on 4 vCPUs (Intel Xeon), summing to 42 s.", "Together these used 7.8 vCPU-minutes."]}}